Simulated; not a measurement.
{"formula": "CaMnPd6", "space_group": "P4/mmm", "property": "electric field gradients and quadrupole couplings", "method": {"name": "r²SCAN", "program": "our DFT code", "known_error": "In our tests on 74 crystals, none a known magnet or with a U, 83 quadrupole couplings lay typically 10% from the measured ones, but small ones can be far off, and in four salts with nearly degenerate d orbitals Fe's Mössbauer splittings were mostly 1.6 to 3 times too large."}, "notes": ["The gradients are for atoms at rest. Vzz is the tensor's principal value of largest size. A coupling is the size of eQVzz/h, for the isotope's tabulated quadrupole moment Q (Stone, IAEA, INDC(NDS)-0833, 2021). A site's number counts its element's sites in the structure's order.", "The gradients are those of the magnetic state, whose order, uneven filling of the orbitals or slight distortion can give a site a gradient or an asymmetry that the structure's symmetry forbids. Where it makes a site's atoms differ, the largest is given. An NQR line leaves out the hyperfine field of that order, which would split it.", "The remaining notes are on the crystal's structure and ground state.", "r²SCAN can give a metal moments that are too large, or that the real one lacks, and can choose the wrong order."], "caution": "Some of these results are doubtful; see the notes after them.", "values": {"sites": {"Ca": {"Vzz_1e21_V_per_m2": 0.02}, "Mn": {"Vzz_1e21_V_per_m2": -0.43, "asymmetry": 0.0, "Vzz_axis": "along c", "isotope": "55Mn", "quadrupole_coupling_size_MHz": 3.44, "highest_NQR_line_MHz": 1.03}, "Pd1": {"Vzz_1e21_V_per_m2": -9.63, "asymmetry": 0.0, "isotope": "105Pd", "quadrupole_coupling_size_MHz": 154, "highest_NQR_line_MHz": 46.1}, "Pd2": {"Vzz_1e21_V_per_m2": -1.57, "asymmetry": 0.0, "isotope": "105Pd", "quadrupole_coupling_size_MHz": 25.0, "highest_NQR_line_MHz": 7.51}, "Pd3": {"Vzz_1e21_V_per_m2": -5.25, "asymmetry": 0.16, "isotope": "105Pd", "quadrupole_coupling_size_MHz": 83.8, "highest_NQR_line_MHz": 25.0}}}, "structure": {"cell": {"a": 4.001, "c": 7.998}, "sites": [["Ca", "1a", 0, 0, 0], ["Mn", "1b", 0, 0, 0.5], ["Pd", "1c", 0.5, 0.5, 0], ["Pd", "1d", 0.5, 0.5, 0.5], ["Pd", "4i", 0, 0.5, 0.2661]], "relaxed_in": "r²SCAN", "starting_structure": "a calculated one from the Alexandria database"}, "ground_state": {"method": "r²SCAN", "program": "our DFT code", "energy_above_hull_meV_per_atom": 40, "magnetic_order": "antiferromagnetic"}, "notes_on_the_results": {"notes": ["At Mn, a coarser mesh of k-points changes the gradient by 9%.", "By Löwdin's projections, Mn's d orbitals hold 5.40 electrons, and dxy + dx²−y² − (dxz + dyz)/2 − dz² is −0.01, with z along the axis of Vzz. These counts move charge from anions to cations, so they compare only between sites with like neighbours, and to about 0.03 electron. A positive imbalance makes Vzz more positive, but uneven p orbitals, which aren't counted, often outweigh it.", "The gradient at Pd1, Pd2 and Pd3 is what is left of large parts that cancel. In our repeats of gradients over 0.3 × 10²¹ V/m² that passed our other checks, our DFT code's and VASP's sizes differed by over a quarter at 3 of 36 sites of Pd and 12 of 55 of Pt.", "At Ca, Pd1, Pd2 and Pd3, a coarser mesh of k-points may change the gradient by up to a quarter, or by 0.04 × 10²¹ V/m² where it is small.", "At Ca the asymmetry comes out as 0.00, and 43Ca's coupling and highest NQR line as 0.02 and 0.004 MHz. Only Vzz is given as a value, and it shows only that the gradient is near zero, since in a metal so small a one may be mostly the k-mesh's noise."]}, "run_times": {"this_property": ["Our DFT code, r²SCAN single point with electric field gradients, 2 runs (16 atoms, spin-polarised): 24 s (324 k-points) and 37 s (726 k-points) on 16 vCPUs (AMD EPYC).", "Our DFT code, r²SCAN single point (16 atoms, 324 k-points, spin-polarised): 28 s on 16 vCPUs (AMD EPYC).", "Together these used 24 vCPU-minutes."]}}